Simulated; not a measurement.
{"formula": "UOF4", "space_group": "R3m", "property": "effective masses", "method": {"name": "r²SCAN without spin–orbit coupling or phonons, as the bare bands' conductivity masses, averaged over each edge's carriers at 300 K", "program": "The DFT code and BoltzTraP2 26.3.1"}, "notes": ["A carrier's mass is the harmonic mean over directions.", "The distance to the next band is the least at one k-point, among the states within 0.1 eV of the edge.", "A density-of-states mass gives the effective density of states at 300 K, and can lie under the conductivity mass where a band isn't parabolic.", "Values are capped at 50 mₑ. A heavier mass is only rough, and the interpolation's noise can make it far too light.", "In reality an actinide's 5f bands are much changed by spin–orbit coupling and by correlation, which are left out, so the figures for any edge that is made of them are only a rough guide.", "Coordinates of k are in the reciprocal axes of the conventional cell.", "The remaining notes are on the crystal's structure and ground state.", "Where empty 5f levels set the gap, that in r²SCAN can be far narrower than a hybrid functional's, and we haven't tested it against measurement.", "With spin–orbit coupling a gap in r²SCAN is usually too narrow, so it needn't be nearer the real one than the gap without."], "caution": "Some of these results are doubtful; see the notes after them.", "values": {"electron_mass_mₑ": "over 50", "electron_masses_by_direction_mₑ": {"in the ab plane": "over 50", "along c": "over 50"}, "electron_density_of_states_mass_mₑ": 45, "effective_density_of_conduction_states_at_300_K_per_cm3": 7.7e+21, "conduction_bottom_at": "near k = (0.77, 0, 0.22)", "distance_to_the_next_conduction_band_eV": 0.0, "hole_mass_mₑ": 32, "hole_masses_by_direction_mₑ": {"in the ab plane": 37, "along c": 26}, "hole_density_of_states_mass_mₑ": 28, "effective_density_of_valence_states_at_300_K_per_cm3": 3.8e+21, "valence_top_at": "near k = (0.8, 0.2, 0.38)", "distance_to_the_next_valence_band_eV": 0.0}, "structure": {"cell": {"a": 13.348, "c": 5.68}, "sites": [["U", "9b", 0.1379, 0.8621, 0], ["O", "9b", 0.196, 0.804, 0.2012], ["F", "9b", 0.0748, 0.9252, 0.7718], ["F", "9b", 0.0774, 0.9226, 0.261], ["F", "18c", 0.0912, 0.3801, 0.7485]], "relaxed_in": "r²SCAN", "starting_structure": "a measured one from the Crystallography Open Database"}, "ground_state": {"method": "r²SCAN", "program": "dft", "energy_above_hull_meV_per_atom": 27, "magnetic_order": "none"}, "notes_on_the_results": {"notes": ["The conduction band comes within 0.02 eV of its bottom at a point near k = (0.8, 0.2, 0.38) too.", "Electrons, whose edge lies at a point near k = (0.77, 0, 0.22): 85 mₑ in the ab plane and 180 along c, with a harmonic mean of 100. Their band comes within 0.02 eV of that edge at a point near k = (0.8, 0.2, 0.38), where the gap counts as direct. Their density-of-states mass, with all bands and valleys, is 45.4 mₑ. At the edge's own wavevector, the next band lies 0.01 eV higher. Among the states within 0.1 eV of the edge, that vertical distance falls to zero."], "on_the_method": {"known_error": "We have no test on bands as narrow as its electrons' and holes', whose masses depend strongly on the functional, and whose real carriers often hop as small polarons."}}, "run_times": {"this_property": ["r²SCAN single point with band energies, 2 runs (18 atoms, 36 k-points): 34 s (bands at 2 k-points) and 45 s (bands at 31 k-points) on 4 vCPUs (AMD EPYC).", "r²SCAN single point with band energies, 3 runs (18 atoms, 36 k-points): from 24 s (bands at 108 k-points) to 53 s (bands at 320 k-points) on 16 vCPUs (AMD EPYC), summing to 2.2 min.", "BoltzTraP2, band interpolation and Boltzmann transport (18 atoms, 14 bands, 111 irreducible k-points): 7 s on 4 vCPUs (AMD EPYC).", "Together these used 40 vCPU-minutes."]}}